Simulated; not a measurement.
{"material": "amorphous Hf₀.₅La₀.₅O₁.₂₇N₀.₃₂ on In₂AsP", "family": "amorphous insulators on silicon, germanium and other cubic channels", "design": {"channel": "In2AsP", "host": "La", "guest": "Hf", "share": 0.5, "nitrogen": 0.2}, "what": "one periodic stack of amorphous Hf₀.₅La₀.₅O₁.₂₇N₀.₃₂ and In₂AsP(001), with two interfaces", "formula": "Hf27In48La27As20N19O78P20", "method": "A stack is periodic, with two abrupt interfaces on In₂AsP(001), and has no native oxide, interlayer, hydrogen or fixed charge. Both of the channel's faces end in In. The insulator has just enough extra anions to take the electrons of the faces' cut bonds. The channel is an unstrained, ordered cell of eight atoms, and not a random alloy. The insulator was melted and quenched between the faces by the learned potential PET-MAD, with every mass set to 25 u, under restraints that keep the channel whole, its back bonds free of anions, the anions apart and the film unpolarised. Then r²SCAN relaxed it for up to about eight steps at one k-point, with the channel's inner planes held, and lined up the two sides by the potentials at their atoms. The insulator's edges are medians over 6 cells of the glass alone, which PET-MAD quenched and r²SCAN relaxed. They are from PBE0 with 1/ε∞ of exact exchange, in one snapshot of PET-MAD's zero-point and 300 K vibrations. The channel's edges are HSE06's at r²SCAN's lattice, with the valence edge raised as spin–orbit coupling raises r²SCAN's. The code is our DFT code, but for the channel's lattice and spin–orbit shift and the glass's ε∞, which are VASP's.", "check_against_measurements": {"summary": "This method failed its check, against internal photoemission from one group on 12 channels and photoemission from seven groups on silicon. Between channels, a change in the insulator's conduction edge over the channel's valence edge was 0.68 eV off (root mean square), where 0.5 was allowed and predicting no change gives 0.70. A change of insulator was 0.69 eV off for electrons, against 0.64, and 0.87 for holes, against 0.92. Without silica, both were about twice as far off as predicting no change. Against internal photoemission, the conduction edges of insulators other than silica lay 0.5 eV too low on silicon, on average, and 0.5 eV too high on germanium. Barriers for holes were 0.7 eV too high on average, and Al₂O₃'s and HfO₂'s on silicon 0.9 to 2.3 eV too high. Nine of the alloy channels weren't compared, SiGe among them. The channel's gap, which the barrier for electrons subtracts, is unchecked, as are the density, the permittivity and the bonds.", "properties": {}}, "caveats": ["The potential feels no long-range field, and it sets where the ions near the interface end up, and so the interface's dipole. Melting eight pairs again in r²SCAN moved their mean barriers by up to 0.7 eV, and the standard errors leave that out.", "A stack has a gap if r²SCAN gives it over 0.3 eV at its one k-point. The others are averaged in, and the mean is unsound if they are the majority.", "By our own rule, a cell is partly crystallised if its cations' strongest Bragg peak is over half a perfect crystal's. Glassy ones have 0.15 to 0.4 of it, and some lie between.", "The hybrid's gaps of these glasses can miss those of real films by about 2 eV either way. Silica's is 9.9 eV against a measured 8.9 (Afanas'ev and Stesmans, 2000)."], "this_stack": {"electron_barrier_ev": 3.186, "hole_barrier_ev": 0.495, "r2scan_gap_at_one_k_point_ev": 0.938}, "mean_of_all_stacks": {"electron_barrier_ev": 2.734, "hole_barrier_ev": 0.947, "percent_with_a_gap": 100.0}, "partly_crystallised": false, "strongest_bragg_peak_of_the_cations": 0.214, "mean_atom_of_the_channel_faces": {"bonds_to_insulator_anions": 2.0, "bonds_to_insulator_cations": 0.125, "bonds_along_the_face": 0.125, "share_with_under_four_bonds": 0.125}, "largest_force_left_ev_angstrom": 0.41, "quench_ps": 13.8, "structure_from_learned_potential": {"lattice_angstrom": [[12.012, 0.0, 0.0], [0.0, 12.012, 0.0], [0.0, 0.0, 34.239]], "sites_fractional": [["In", 0.0345, 0.041, 0.448], ["In", 0.2553, 0.2564, 0.4385], ["In", 1.0, 0.4415, 0.4457], ["In", 0.2744, 0.7916, 0.4406], ["In", 0.4798, 0.9739, 0.4344], ["In", 0.7768, 0.2872, 0.4285], ["In", 0.4759, 0.4981, 0.4358], ["In", 0.7713, 0.7489, 0.4368], ["P", 0.1263, 0.3658, 0.3918], ["As", 0.3851, 0.1302, 0.3945], ["P", 0.1207, 0.887, 0.3997], ["As", 0.3661, 0.6402, 0.3927], ["P", 0.6194, 0.3872, 0.3954], ["As", 0.8789, 0.1192, 0.3982], ["P", 0.6325, 0.8695, 0.3987], ["As", 0.8984, 0.6125, 0.399], ["In", 0.002, 0.2449, 0.3497], ["In", 0.2455, 0.0022, 0.3516], ["In", 0.0098, 0.7532, 0.3524], ["In", 0.2424, 0.5013, 0.3504], ["In", 0.5088, 0.2544, 0.3495], ["In", 0.7482, 0.001, 0.3513], ["In", 0.5063, 0.7501, 0.3496], ["In", 0.7532, 0.5095, 0.3512], ["P", 0.125, 0.125, 0.307], ["As", 0.375, 0.375, 0.307], ["P", 0.125, 0.625, 0.307], ["As", 0.375, 0.875, 0.307], ["P", 0.625, 0.125, 0.307], ["As", 0.875, 0.375, 0.307], ["P", 0.625, 0.625, 0.307], ["As", 0.875, 0.875, 0.307], ["In", 0.004, 0.0, 0.2631], ["In", 0.246, 0.25, 0.2631], ["In", 0.004, 0.5, 0.2631], ["In", 0.246, 0.75, 0.2631], ["In", 0.504, 0.0, 0.2631], ["In", 0.746, 0.25, 0.2631], ["In", 0.504, 0.5, 0.2631], ["In", 0.746, 0.75, 0.2631], ["P", 0.125, 0.375, 0.2193], ["As", 0.375, 0.125, 0.2193], ["P", 0.125, 0.875, 0.2193], ["As", 0.375, 0.625, 0.2193], ["P", 0.625, 0.375, 0.2193], ["As", 0.875, 0.125, 0.2193], ["P", 0.625, 0.875, 0.2193], ["As", 0.875, 0.625, 0.2193], ["In", 0.004, 0.25, 0.1754], ["In", 0.246, 0.0, 0.1754], ["In", 0.004, 0.75, 0.1754], ["In", 0.246, 0.5, 0.1754], ["In", 0.504, 0.25, 0.1754], ["In", 0.746, 0.0, 0.1754], ["In", 0.504, 0.75, 0.1754], ["In", 0.746, 0.5, 0.1754], ["P", 0.125, 0.125, 0.1316], ["As", 0.375, 0.375, 0.1316], ["P", 0.125, 0.625, 0.1316], ["As", 0.375, 0.875, 0.1316], ["P", 0.625, 0.125, 0.1316], ["As", 0.875, 0.375, 0.1316], ["P", 0.625, 0.625, 0.1316], ["As", 0.875, 0.875, 0.1316], ["In", 0.0059, 0.0011, 0.0867], ["In", 0.2418, 0.2527, 0.0866], ["In", 0.0039, 0.4997, 0.087], ["In", 0.2421, 0.7521, 0.0882], ["In", 0.5043, 0.0023, 0.0857], ["In", 0.7429, 0.2512, 0.0864], ["In", 0.5051, 0.5001, 0.0874], ["In", 0.7389, 0.7549, 0.09], ["P", 0.12, 0.3779, 0.036], ["As", 0.3711, 0.1318, 0.0415], ["P", 0.14, 0.8861, 0.0422], ["As", 0.3649, 0.6191, 0.0457], ["P", 0.6332, 0.3858, 0.0386], ["As", 0.86, 0.1128, 0.0411], ["P", 0.6113, 0.8591, 0.0428], ["As", 0.8703, 0.6328, 0.0463], ["In", 0.0133, 0.2176, 0.0019], ["In", 0.2695, 0.0003, 0.9894], ["In", 0.9866, 0.7823, 0.0085], ["In", 0.2628, 0.4965, 0.9918], ["In", 0.4784, 0.2844, 0.0021], ["In", 0.7624, 0.9422, 0.0016], ["In", 0.47, 0.7414, 0.9934], ["In", 0.7143, 0.5602, 0.999], ["La", 0.9878, 0.4665, 0.9492], ["Hf", 0.4267, 0.0745, 0.8065], ["O", 0.4536, 0.5328, 0.6177], ["O", 0.1623, 0.5278, 0.8124], ["N", 0.8858, 0.8672, 0.9644], ["N", 0.9833, 0.707, 0.5616], ["N", 0.8618, 0.3669, 0.4712], ["Hf", 0.1818, 0.693, 0.9244], ["La", 0.1085, 0.4507, 0.6777], ["O", 0.4522, 0.1757, 0.6233], ["O", 0.094, 0.2119, 0.7697], ["O", 0.933, 0.2656, 0.9464], ["La", 0.4637, 0.5005, 0.6895], ["O", 0.6166, 0.4378, 0.9243], ["O", 0.5384, 0.0966, 0.5481], ["Hf", 0.6645, 0.7758, 0.849], ["Hf", 0.7789, 0.9321, 0.906], ["N", 0.3384, 0.1913, 0.5212], ["O", 0.5189, 0.1868, 0.9532], ["La", 0.478, 0.7944, 0.7381], ["La", 0.0636, 0.7712, 0.7052], ["Hf", 0.0729, 0.6754, 0.6096], ["O", 0.1712, 0.0083, 0.7444], ["O", 0.7571, 0.4974, 0.5624], ["O", 0.2105, 0.6891, 0.4854], ["Hf", 0.6085, 0.4946, 0.5905], ["Hf", 0.6684, 0.0053, 0.5625], ["O", 0.2655, 0.7661, 0.7351], ["N", 0.1597, 0.1405, 0.473], ["O", 0.2859, 0.7361, 0.8101], ["O", 0.9921, 0.9575, 0.4988], ["Hf", 0.2599, 0.9651, 0.8826], ["Hf", 0.2613, 0.9294, 0.6054], ["Hf", 0.4504, 0.2232, 0.5659], ["N", 0.3802, 0.5284, 0.7593], ["O", 0.2042, 0.9865, 0.5522], ["O", 0.438, 0.5958, 0.4851], ["O", 0.5522, 0.3555, 0.5641], ["La", 0.0247, 0.0633, 0.8073], ["O", 0.7431, 0.2332, 0.7697], ["Hf", 0.2754, 0.5326, 0.4923], ["N", 0.3831, 0.1493, 0.6996], ["La", 0.7967, 0.9129, 0.6477], ["N", 0.1686, 0.8611, 0.9166], ["N", 0.5772, 0.6218, 0.9646], ["Hf", 0.7592, 0.0895, 0.736], ["La", 0.7764, 0.7169, 0.5601], ["O", 0.3849, 0.9385, 0.7785], ["O", 0.2924, 0.2945, 0.5914], ["O", 0.7787, 0.1273, 0.5436], ["O", 0.8351, 0.0955, 0.897], ["O", 0.5226, 0.6598, 0.8898], ["O", 0.6622, 0.71, 0.7403], ["La", 0.9184, 0.323, 0.7618], ["Hf", 0.9435, 0.245, 0.8817], ["O", 0.2, 0.0837, 0.6296], ["O", 0.052, 0.6816, 0.9632], ["La", 0.5494, 0.262, 0.7443], ["La", 0.7811, 0.2725, 0.6603], ["O", 0.6852, 0.0102, 0.9495], ["N", 0.1569, 0.5305, 0.6154], ["O", 0.6232, 0.4393, 0.727], ["Hf", 0.922, 0.7269, 0.9187], ["O", 0.9804, 0.6419, 0.6567], ["O", 0.2482, 0.3549, 0.8661], ["O", 0.3352, 0.643, 0.9547], ["N", 0.6453, 0.1527, 0.6944], ["O", 0.5857, 0.6562, 0.5709], ["O", 0.0727, 0.8023, 0.7793], ["O", 0.4678, 0.6853, 0.6831], ["O", 0.3921, 0.402, 0.9628], ["La", 0.8017, 0.5942, 0.681], ["O", 0.4538, 0.4284, 0.8781], ["O", 0.9889, 0.2499, 0.5503], ["La", 0.5134, 0.7901, 0.6314], ["Hf", 0.1525, 0.4925, 0.8707], ["Hf", 0.7843, 0.8139, 0.7547], ["O", 0.9797, 0.9133, 0.6715], ["La", 0.1684, 0.2999, 0.5351], ["O", 0.5675, 0.38, 0.8095], ["O", 0.0618, 0.1225, 0.8773], ["N", 0.658, 0.9383, 0.8638], ["O", 0.9309, 0.8766, 0.8873], ["Hf", 0.3074, 0.4609, 0.6062], ["O", 0.1637, 0.2355, 0.6921], ["O", 0.1626, 0.8095, 0.6266], ["O", 0.2944, 0.608, 0.8806], ["O", 0.6252, 0.9877, 0.6193], ["O", 0.9132, 0.2139, 0.8249], ["O", 0.6909, 0.5427, 0.8567], ["O", 0.8201, 0.9205, 0.5784], ["Hf", 0.3993, 0.718, 0.8524], ["La", 0.709, 0.2198, 0.9375], ["N", 0.3075, 0.3933, 0.6627], ["O", 0.8582, 0.4972, 0.783], ["O", 0.7345, 0.731, 0.6365], ["La", 0.4677, 0.76, 0.5272], ["O", 0.017, 0.3947, 0.8826], ["O", 0.2909, 0.4762, 0.5443], ["O", 0.7771, 0.3086, 0.8803], ["Hf", 0.3017, 0.2216, 0.6517], ["O", 0.5305, 0.7285, 0.815], ["Hf", 0.6903, 0.5988, 0.9147], ["O", 0.9043, 0.4005, 0.6898], ["O", 0.3901, 0.8628, 0.8784], ["O", 0.8284, 0.0044, 0.7851], ["Hf", 0.4514, 0.538, 0.9265], ["O", 0.3014, 0.0646, 0.9297], ["O", 0.7604, 0.9326, 0.7146], ["O", 0.3929, 0.9523, 0.6384], ["O", 0.6783, 0.4544, 0.6418], ["O", 0.371, 0.816, 0.579], ["O", 0.5381, 0.9112, 0.6919], ["N", 0.8964, 0.713, 0.7343], ["O", 0.5782, 0.0947, 0.7862], ["O", 0.8922, 0.1319, 0.6286], ["N", 0.0466, 0.6374, 0.8868], ["Hf", 0.2763, 0.0481, 0.5052], ["La", 0.3621, 0.3947, 0.8117], ["La", 0.7227, 0.1267, 0.8322], ["La", 0.6651, 0.5426, 0.7827], ["O", 0.7858, 0.7479, 0.8109], ["La", 0.5023, 0.9936, 0.9238], ["La", 0.0278, 0.0041, 0.931], ["O", 0.3371, 0.4058, 0.4565], ["O", 0.1244, 0.4518, 0.4881], ["O", 0.1737, 0.4979, 0.9362], ["O", 0.117, 0.0954, 0.9813], ["La", 0.9521, 0.0592, 0.5598], ["Hf", 0.507, 0.0612, 0.6673], ["O", 0.5802, 0.2199, 0.8789], ["Hf", 0.2434, 0.6162, 0.7665], ["La", 0.9673, 0.6465, 0.8022], ["O", 0.1969, 0.974, 0.8284], ["O", 0.1236, 0.5758, 0.7282], ["La", 0.3748, 0.2508, 0.9044], ["O", 0.6275, 0.8643, 0.5356], ["O", 0.8872, 0.1652, 0.7126], ["N", 0.356, 0.2099, 0.7823], ["La", 0.0227, 0.767, 0.5025], ["N", 0.3688, 0.912, 0.4751], ["O", 0.3923, 0.0831, 0.8635], ["O", 0.8277, 0.7385, 0.4913], ["Hf", 0.621, 0.3845, 0.8663], ["La", 0.817, 0.3264, 0.5356], ["N", 0.7523, 0.7534, 0.8998], ["Hf", 0.2391, 0.162, 0.7402], ["O", 0.4123, 0.8953, 0.9724], ["La", 0.0365, 0.0902, 0.6704], ["Hf", 0.2234, 0.8765, 0.7792], ["N", 0.8328, 0.5789, 0.9452]]}, "structure_after_r2scan": {"lattice_angstrom": [[12.012, 0.0, 0.0], [0.0, 12.012, 0.0], [0.0, 0.0, 34.239]], "sites_fractional": [["In", 0.0357, 0.027, 0.4438], ["In", 0.2475, 0.2475, 0.4363], ["In", 0.9883, 0.4328, 0.4473], ["In", 0.2731, 0.7857, 0.4385], ["In", 0.4782, 0.9744, 0.4356], ["In", 0.7738, 0.2803, 0.4359], ["In", 0.4692, 0.4847, 0.4376], ["In", 0.7624, 0.7486, 0.4388], ["P", 0.119, 0.365, 0.3924], ["As", 0.3856, 0.1291, 0.3938], ["P", 0.1251, 0.8814, 0.3958], ["As", 0.3675, 0.6317, 0.3927], ["P", 0.6203, 0.3814, 0.398], ["As", 0.8751, 0.1181, 0.3989], ["P", 0.629, 0.8684, 0.3984], ["As", 0.8925, 0.6124, 0.4008], ["In", 0.9983, 0.2425, 0.3503], ["In", 0.2474, 0.0022, 0.3511], ["In", 0.0053, 0.7487, 0.3526], ["In", 0.239, 0.4985, 0.3511], ["In", 0.5101, 0.2547, 0.3501], ["In", 0.7471, 0.0001, 0.3517], ["In", 0.5038, 0.7472, 0.3501], ["In", 0.751, 0.507, 0.3527], ["P", 0.125, 0.125, 0.307], ["As", 0.375, 0.375, 0.307], ["P", 0.125, 0.625, 0.307], ["As", 0.375, 0.875, 0.307], ["P", 0.625, 0.125, 0.307], ["As", 0.875, 0.375, 0.307], ["P", 0.625, 0.625, 0.307], ["As", 0.875, 0.875, 0.307], ["In", 0.004, 0.0, 0.2631], ["In", 0.246, 0.25, 0.2631], ["In", 0.004, 0.5, 0.2631], ["In", 0.246, 0.75, 0.2631], ["In", 0.504, 0.0, 0.2631], ["In", 0.746, 0.25, 0.2631], ["In", 0.504, 0.5, 0.2631], ["In", 0.746, 0.75, 0.2631], ["P", 0.125, 0.375, 0.2193], ["As", 0.375, 0.125, 0.2193], ["P", 0.125, 0.875, 0.2193], ["As", 0.375, 0.625, 0.2193], ["P", 0.625, 0.375, 0.2193], ["As", 0.875, 0.125, 0.2193], ["P", 0.625, 0.875, 0.2193], ["As", 0.875, 0.625, 0.2193], ["In", 0.004, 0.25, 0.1754], ["In", 0.246, 0.0, 0.1754], ["In", 0.004, 0.75, 0.1754], ["In", 0.246, 0.5, 0.1754], ["In", 0.504, 0.25, 0.1754], ["In", 0.746, 0.0, 0.1754], ["In", 0.504, 0.75, 0.1754], ["In", 0.746, 0.5, 0.1754], ["P", 0.125, 0.125, 0.1316], ["As", 0.375, 0.375, 0.1316], ["P", 0.125, 0.625, 0.1316], ["As", 0.375, 0.875, 0.1316], ["P", 0.625, 0.125, 0.1316], ["As", 0.875, 0.375, 0.1316], ["P", 0.625, 0.625, 0.1316], ["As", 0.875, 0.875, 0.1316], ["In", 0.0083, 0.9993, 0.086], ["In", 0.2437, 0.2501, 0.0859], ["In", 0.0065, 0.4966, 0.0863], ["In", 0.2448, 0.749, 0.0878], ["In", 0.506, 0.0011, 0.0854], ["In", 0.7467, 0.248, 0.0862], ["In", 0.507, 0.499, 0.0871], ["In", 0.7411, 0.7527, 0.0897], ["P", 0.1237, 0.3746, 0.0368], ["As", 0.3759, 0.1307, 0.0419], ["P", 0.1455, 0.8856, 0.043], ["As", 0.3678, 0.6166, 0.0458], ["P", 0.6382, 0.3856, 0.0405], ["As", 0.8616, 0.1088, 0.041], ["P", 0.6119, 0.8562, 0.0436], ["As", 0.8735, 0.6307, 0.0473], ["In", 0.0183, 0.2126, 0.0022], ["In", 0.2783, 0.9969, 0.9892], ["In", 0.9941, 0.7761, 0.0092], ["In", 0.2679, 0.4938, 0.9912], ["In", 0.4882, 0.2819, 0.0026], ["In", 0.765, 0.9351, 0.0016], ["In", 0.4748, 0.7359, 0.9928], ["In", 0.7228, 0.5528, 0.9986], ["La", 0.9946, 0.4539, 0.9458], ["Hf", 0.4051, 0.0636, 0.8074], ["O", 0.4377, 0.5674, 0.6184], ["O", 0.1758, 0.5197, 0.8133], ["N", 0.8916, 0.861, 0.9667], ["N", 0.9791, 0.7161, 0.5611], ["N", 0.8628, 0.3549, 0.4787], ["Hf", 0.1907, 0.6902, 0.9241], ["La", 0.1048, 0.4642, 0.6775], ["O", 0.4413, 0.169, 0.619], ["O", 0.0879, 0.1966, 0.7661], ["O", 0.9419, 0.2539, 0.9466], ["La", 0.467, 0.4985, 0.6891], ["O", 0.6246, 0.431, 0.9257], ["O", 0.5841, 0.157, 0.5465], ["Hf", 0.6723, 0.7616, 0.849], ["Hf", 0.7858, 0.921, 0.9058], ["N", 0.3379, 0.1678, 0.5227], ["O", 0.5276, 0.1801, 0.956], ["La", 0.5185, 0.8088, 0.7351], ["La", 0.0633, 0.8167, 0.7011], ["Hf", 0.0738, 0.684, 0.6093], ["O", 0.1805, 0.9957, 0.741], ["O", 0.7405, 0.4541, 0.5706], ["O", 0.2147, 0.6907, 0.4853], ["Hf", 0.5941, 0.5036, 0.5916], ["Hf", 0.6714, 0.017, 0.5584], ["O", 0.2559, 0.754, 0.733], ["N", 0.1556, 0.131, 0.4709], ["O", 0.293, 0.7243, 0.8086], ["O", 0.9974, 0.9209, 0.4894], ["Hf", 0.2595, 0.9694, 0.8827], ["Hf", 0.2498, 0.9368, 0.6039], ["Hf", 0.446, 0.2284, 0.5648], ["N", 0.3786, 0.5051, 0.7573], ["O", 0.1802, 0.9809, 0.5493], ["O", 0.4342, 0.587, 0.485], ["O", 0.4934, 0.3867, 0.571], ["La", 0.0363, 0.0427, 0.8041], ["O", 0.7435, 0.2099, 0.7695], ["Hf", 0.2679, 0.5301, 0.4916], ["N", 0.3762, 0.1489, 0.6952], ["La", 0.7538, 0.9208, 0.6517], ["N", 0.1746, 0.8579, 0.9166], ["N", 0.5843, 0.6167, 0.9654], ["Hf", 0.7668, 0.0853, 0.7319], ["La", 0.7725, 0.7342, 0.5642], ["O", 0.3986, 0.9256, 0.7746], ["O", 0.2806, 0.2952, 0.5896], ["O", 0.8028, 0.1014, 0.5325], ["O", 0.8448, 0.0851, 0.8976], ["O", 0.5285, 0.6569, 0.8902], ["O", 0.6845, 0.6966, 0.7411], ["La", 0.9222, 0.31, 0.7612], ["Hf", 0.9527, 0.2286, 0.8798], ["O", 0.1882, 0.0869, 0.6251], ["O", 0.0636, 0.6783, 0.9646], ["La", 0.5415, 0.2429, 0.7451], ["La", 0.754, 0.308, 0.6645], ["O", 0.6901, 0.9975, 0.949], ["N", 0.1609, 0.5428, 0.6157], ["O", 0.6289, 0.4149, 0.7267], ["Hf", 0.9317, 0.7168, 0.9195], ["O", 0.9878, 0.6584, 0.6571], ["O", 0.2574, 0.3485, 0.8674], ["O", 0.3412, 0.6385, 0.9556], ["N", 0.6402, 0.1372, 0.6942], ["O", 0.5859, 0.6618, 0.5682], ["O", 0.0749, 0.8273, 0.7843], ["O", 0.4728, 0.6865, 0.6886], ["O", 0.4005, 0.3992, 0.9646], ["La", 0.8089, 0.6112, 0.6855], ["O", 0.4623, 0.4213, 0.8798], ["O", 0.0083, 0.2113, 0.5543], ["La", 0.4869, 0.7725, 0.6298], ["Hf", 0.1614, 0.4847, 0.8707], ["Hf", 0.7983, 0.8206, 0.7594], ["O", 0.9472, 0.9544, 0.6728], ["La", 0.1687, 0.2882, 0.5347], ["O", 0.5736, 0.3669, 0.8112], ["O", 0.0759, 0.1039, 0.878], ["N", 0.6665, 0.926, 0.8636], ["O", 0.9403, 0.8668, 0.8902], ["Hf", 0.3087, 0.4665, 0.6046], ["O", 0.1534, 0.2369, 0.6874], ["O", 0.1506, 0.8237, 0.6285], ["O", 0.3019, 0.6055, 0.8813], ["O", 0.6151, 0.0104, 0.6134], ["O", 0.9199, 0.1969, 0.8242], ["O", 0.6953, 0.5343, 0.8574], ["O", 0.8089, 0.9244, 0.581], ["Hf", 0.4056, 0.7161, 0.8517], ["La", 0.718, 0.2111, 0.9369], ["N", 0.3091, 0.3964, 0.6597], ["O", 0.8631, 0.4925, 0.7792], ["O", 0.7301, 0.7365, 0.6361], ["La", 0.4625, 0.7623, 0.5245], ["O", 0.0283, 0.3795, 0.8818], ["O", 0.2759, 0.4738, 0.5428], ["O", 0.7876, 0.3, 0.88], ["Hf", 0.2921, 0.2257, 0.6488], ["O", 0.5377, 0.7191, 0.8146], ["Hf", 0.6989, 0.5911, 0.9153], ["O", 0.9019, 0.4235, 0.6887], ["O", 0.3902, 0.8633, 0.8764], ["O", 0.8442, 0.9894, 0.7806], ["Hf", 0.4586, 0.5342, 0.9263], ["O", 0.309, 0.0595, 0.9315], ["O", 0.7182, 0.9217, 0.723], ["O", 0.3785, 0.9471, 0.6383], ["O", 0.6425, 0.4745, 0.6465], ["O", 0.3562, 0.8252, 0.5734], ["O", 0.5509, 0.9028, 0.678], ["N", 0.9109, 0.7353, 0.732], ["O", 0.5606, 0.0941, 0.7934], ["O", 0.8559, 0.2026, 0.6218], ["N", 0.054, 0.6255, 0.8896], ["Hf", 0.2655, 0.0337, 0.5038], ["La", 0.3656, 0.3805, 0.811], ["La", 0.7211, 0.115, 0.8314], ["La", 0.67, 0.5285, 0.7814], ["O", 0.7963, 0.7379, 0.8116], ["La", 0.5077, 0.9883, 0.9217], ["La", 0.0316, 0.9965, 0.9336], ["O", 0.3254, 0.3959, 0.4574], ["O", 0.1065, 0.4744, 0.4881], ["O", 0.183, 0.487, 0.9368], ["O", 0.1241, 0.0903, 0.984], ["La", 0.9655, 0.0153, 0.5493], ["Hf", 0.4995, 0.0599, 0.6615], ["O", 0.5917, 0.2109, 0.8824], ["Hf", 0.2513, 0.6049, 0.7652], ["La", 0.9853, 0.6375, 0.7929], ["O", 0.2304, 0.9804, 0.8245], ["O", 0.1104, 0.5668, 0.736], ["La", 0.3829, 0.2492, 0.9071], ["O", 0.6125, 0.8839, 0.5316], ["O", 0.8823, 0.1797, 0.7081], ["N", 0.345, 0.198, 0.7793], ["La", 0.0158, 0.7241, 0.4989], ["N", 0.3644, 0.9057, 0.4736], ["O", 0.3951, 0.0875, 0.8657], ["O", 0.8135, 0.7279, 0.4934], ["Hf", 0.6288, 0.3765, 0.8672], ["La", 0.8287, 0.2903, 0.5475], ["N", 0.7615, 0.7434, 0.9001], ["Hf", 0.2331, 0.1533, 0.7349], ["O", 0.4201, 0.8916, 0.9729], ["La", 0.0069, 0.1284, 0.6547], ["Hf", 0.2377, 0.8646, 0.7765], ["N", 0.8405, 0.5707, 0.9472]]}, "definitions": "The barrier for holes is the channel's valence edge less the insulator's, and that for electrons is the insulator's conduction edge less the channel's. By our own rule, the glass's valence edge passes over one filled level for every 20 anions, which in oxides usually puts it 0.2 to 0.7 eV under the highest, and with nitrogen can put it further. Its conduction edge passes over up to as many empty levels that are spread over fewer than ten atoms.", "run_times": ["r²SCAN and HSE06 on the channel's crystal in our DFT code (8 atoms): 118 s on 16 vCPUs (AMD EPYC).", "melt, quench and vibrations of the glass with PET-MAD, 6 runs (98 atoms): 749 to 2,158 s each on 4 vCPUs (AMD EPYC, Intel Xeon).", "r²SCAN relaxation of the glass in our DFT code, 6 runs (98 atoms): 384 to 1,051 s each on 16 vCPUs (AMD EPYC, Intel Xeon).", "levels of the glass in our DFT code, once with HSE06 and twice with dielectric-dependent PBE0, 6 runs (98 atoms): 467 to 2,624 s each on 16 vCPUs (AMD EPYC, Intel Xeon).", "melt and quench of the insulator on the channel with PET-MAD, 10 runs (239 atoms): 798 to 1,563 s each on 16 vCPUs (AMD EPYC, Intel Xeon).", "r²SCAN relaxation of the stack in our DFT code, 10 runs (239 atoms): 393 to 799 s each on 16 vCPUs (AMD EPYC, Intel Xeon)."]}